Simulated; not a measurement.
{"formula": "Ag2Nb4O11", "space_group": "R3c", "property": "orbital make-up of the electronic states", "method": {"name": "r²SCAN, with Löwdin's projections of the states", "program": "our DFT code", "known_error": "In our tests on 61 crystals, our DFT code and VASP agreed within 0.05 eV on a centre and 1 point on a share nine times in ten, but another choice of orbitals often changes a share by 10 to 60% of itself, and typically moves a centre by 0.1 eV, or by 0.3 for an early metal's d and 0.7 for a metal's p."}, "notes": ["Our DFT code projects the states on free atoms' orbitals, made orthogonal by Löwdin's method, and our own script averages over energy, so counts and shares are approximate.", "A shell's centre is the mean energy of the middle 80% of its filled states, over all its element's atoms, and its marks are the means around their 10% and 90% points. Its count includes its share of the bonds, so a formally empty shell has one too.", "What a shell has below the lowest energy that is counted, as in the 2s bands of N, O and F, is left out, so its count can be short.", "Energies are from the valence-band top, and states are counted down to −12 eV. A shell may have gaps between its marks, so its centre is a mean and needn't be a level. Weight in a distant band can pull a mark far out, and the centre too.", "The shares of the highest filled and the lowest empty state are means over any states that are degenerate with them. Those within 0.3 eV can differ, since a flatter band nearby can outweigh that state.", "The rest of the states lies in shells that aren't named, such as most elements' outer s, or in no orbital, as between the atoms. Most metals' empty p shells aren't projected on, so their neighbours' counts and shares take in part of that weight.", "The remaining notes are on the crystal's structure and ground state.", "A measured crystal that otherwise matches it is reported with a distortion to a lower symmetry, which the calculated one lacks.", "r²SCAN puts Cu's and Ag's filled d levels too high, so such a compound's gap is typically 0.8 to 1.5 eV too narrow, and can close."], "values": {"filled_shells": {"Ag 4d": {"electrons_per_atom": 9.9, "centre_eV": -1.08, "lower_mark_eV": -2.7, "upper_mark_eV": -0.2}, "Nb 4d": {"electrons_per_atom": 2.5, "centre_eV": -4.27, "lower_mark_eV": -5.9, "upper_mark_eV": -1.8}, "O 2p": {"electrons_per_atom": 4.9, "centre_eV": -2.93, "lower_mark_eV": -5.4, "upper_mark_eV": -0.8}}, "shares_within_0.3_eV_of_the_valence_band_top_percent": {"Ag 4d": 57, "O 2p": 38, "Nb 4d": 3, "the rest": 2}, "shares_within_0.3_eV_of_the_conduction_band_bottom_percent": {"Nb 4d": 78, "O 2p": 13, "Ag 4d": 1, "the rest": 8}, "shares_of_the_highest_filled_state_percent": {"Ag 4d": 53, "O 2p": 44, "Nb 4d": 2, "the rest": 2}, "shares_of_the_lowest_empty_state_percent": {"Nb 4d": 82, "O 2p": 10, "Ag 4d": 1, "the rest": 7}}, "structure": {"cell": {"a": 6.208, "c": 37.245}, "sites": [["Ag", "6a", 0, 0, 0], ["Ag", "6a", 0, 0, 0.1585], ["Nb", "6a", 0, 0, 0.3272], ["Nb", "18b", 0.0038, 0.3663, 0.0795], ["O", "6a", 0, 0, 0.2405], ["O", "6a", 0, 0, 0.4263], ["O", "18b", 0.0356, 0.2772, 0.3634], ["O", "18b", 0.0833, 0.3878, 0.4685], ["O", "18b", 0.0856, 0.4176, 0.2484]], "relaxed_in": "r²SCAN", "starting_structure": "a calculated one from the Materials Project"}, "ground_state": {"method": "r²SCAN", "program": "our DFT code", "energy_above_hull_meV_per_atom": 5, "magnetic_order": "none"}, "run_times": {"this_property": ["Our DFT code, r²SCAN single point with density of states (34 atoms, 5×5×5 k-mesh, 11×11×11 k-mesh for the density of states): 2.8 min on 16 vCPUs (AMD EPYC)."]}}